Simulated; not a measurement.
{"formula": "La5GaSe4", "space_group": "I4/m", "property": "band gap", "method": {"name": "HSE06, without phonons or spin–orbit coupling", "program": "dft", "known_error": "In our tests HSE06 closed several narrow gaps, of up to 0.3 eV, and an optical one of 0.75 eV. A zero can also be false where the real crystal has a lower symmetry."}, "notes": ["The calculation keeps the crystal's symmetry, so it could miss a gap that needs orbitals or charges to order, or atoms to pair."], "values": {"band_gap_eV": 0.0}, "structure": {"cell": {"a": 9.709, "c": 6.112}, "sites": [["La", "2a", 0, 0, 0], ["La", "8h", 0.2022, 0.4008, 0], ["Ga", "2b", 0, 0, 0.5], ["Se", "8h", 0.0997, 0.6988, 0]], "relaxed_in": "r²SCAN+rVV10", "starting_structure": "a calculated one from the Alexandria database"}, "ground_state": {"method": "r²SCAN+rVV10", "program": "dft", "energy_above_hull_meV_per_atom": 6, "band_gap_eV": 0.0, "magnetic_order": "none"}, "run_times": {"this_property": ["HSE06 single point with band energies (10 atoms, 81 k-points, bands at 8 k-points): 46 s on 16 vCPUs (AMD EPYC)."]}}